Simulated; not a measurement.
{"series": "Mo adatoms on Co(0001), under strain", "what_changes": "the biaxial strain", "about": "These values are gathered from the members' own records, and the series may have further members that aren't given here. A pair of members is compared in the methods that have both. The methods disagree on it if two put it in opposite orders, each by more than any stated margin, and it's otherwise too close to tell if one is within that margin. Signs are counted likewise. A percentage is null where the mean size is within the margin. Agreement between methods doesn't show that they're right.", "quantities": [{"quantity": "barrier for hopping, in the easiest direction, in eV", "methods_and_checks": [{"for": ["3% of biaxial compression", "1.5% of biaxial compression", "1.5% of biaxial tension", "3% of biaxial tension"], "about": "Plane-wave PAW in the DFT code. Sites and paths were searched on a learned potential that was corrected to each member's first method, and were converged in every semilocal one, while any hybrid's values are single points. A barrier for hopping is the highest saddle on the lowest route that was found from the adatom's lowest site to a copy of it, less that site's energy. On flat faces, mostly of metals, r²SCAN+rVV10's barriers have a median error of 26% against 87 measurements, which misses our mark of 20%. No strained, capped, alloyed or partly covered metal was among them."}, {"for": ["no strain"], "about": "Plane-wave PAW in the DFT code. Sites and paths were searched on a learned potential that was corrected to each member's first method, and were converged in every semilocal one, while any hybrid's values are single points. A barrier for hopping is the highest saddle on the lowest route that was found from the adatom's lowest site to a copy of it, less that site's energy. On flat faces, mostly of metals, r²SCAN+rVV10's barriers have a median error of 26% against 87 measurements, which misses our mark of 20%."}], "members": [{"member": "3% of biaxial compression", "RPBE": 0.269, "r²SCAN+rVV10": 0.169}, {"member": "1.5% of biaxial compression", "RPBE": 0.294, "r²SCAN+rVV10": 0.203}, {"member": "no strain", "note": "Its own record lists a doubt.", "RPBE": 0.306, "r²SCAN+rVV10": 0.231}, {"member": "1.5% of biaxial tension", "note": "Its own record lists a doubt.", "RPBE": 0.317, "r²SCAN+rVV10": 0.259}, {"member": "3% of biaxial tension", "note": "Its own record lists a doubt.", "RPBE": 0.319, "r²SCAN+rVV10": 0.276}], "agreement": {"margin": 0.02, "r²SCAN+rVV10 against RPBE": {"on_each_member's_sign": {"agree": 5, "disagree": 0}, "on_each_pair's_order": {"agree": 6, "disagree": 0, "too_close_to_tell": 4}, "mean_difference": -0.0734, "mean_absolute_difference_as_percent_of_the_mean_size": 24.4, "mean_absolute_difference_in_changes_between_members_as_percent_of_their_mean_size": 119.5}}}, {"quantity": "adsorption energy, in eV", "methods_and_checks": ["Plane-wave PAW in the DFT code. Sites and paths were searched on a learned potential that was corrected to each member's first method, and were converged in every semilocal one, while any hybrid's values are single points. An adsorption energy is from the clean slab and the free atom, and is negative where the atom binds. Against 26 measured adsorption energies of metal atoms, nearly all on metals, r²SCAN+rVV10's median error is 26% (0.53 eV; always guessing the measured median gives 15%), and it binds too strongly in 21. That misses our mark of 10%."], "members": [{"member": "3% of biaxial compression", "RPBE": -3.305, "r²SCAN+rVV10": -3.384}, {"member": "1.5% of biaxial compression", "RPBE": -3.369, "r²SCAN+rVV10": -3.406}, {"member": "no strain", "note": "Its own record lists a doubt.", "RPBE": -3.409, "r²SCAN+rVV10": -3.387}, {"member": "1.5% of biaxial tension", "note": "Its own record lists a doubt.", "RPBE": -3.447, "r²SCAN+rVV10": -3.354}, {"member": "3% of biaxial tension", "note": "Its own record lists a doubt.", "RPBE": -3.482, "r²SCAN+rVV10": -3.308}], "agreement": {"margin": 0.02, "r²SCAN+rVV10 against RPBE": {"on_each_member's_sign": {"agree": 5, "disagree": 0}, "on_each_pair's_order": {"agree": 1, "disagree": 7, "too_close_to_tell": 2}, "mean_difference": 0.0346, "mean_absolute_difference_as_percent_of_the_mean_size": 2.4, "mean_absolute_difference_in_changes_between_members_as_percent_of_their_mean_size": 147.2}}}]}